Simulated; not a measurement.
{"formula": "Cs2Rb2PuO6", "space_group": "C2/m", "property": "effective masses", "method": {"name": "r²SCAN without spin–orbit coupling or phonons, as the bare bands' conductivity masses, averaged over each edge's carriers at 300 K", "program": "The DFT code and BoltzTraP2 26.3.1"}, "notes": ["A carrier's mass is the harmonic mean over directions.", "The distance to the next band is the least at one k-point, among the states within 0.1 eV of the edge.", "A density-of-states mass gives the effective density of states at 300 K, and can lie under the conductivity mass where a band isn't parabolic.", "Values are capped at 50 mₑ. A heavier mass is only rough, and the interpolation's noise can make it far too light.", "In reality an actinide's 5f bands are much changed by spin–orbit coupling and by correlation, which are left out, so the figures for any edge that is made of them are only a rough guide.", "Coordinates of k are in the reciprocal axes of the conventional cell.", "The remaining notes are on the crystal's structure and ground state.", "The ground state's two gaps alone don't show whether spin–orbit coupling has inverted the bands.", "Where empty 5f levels set the gap, that in r²SCAN can be far narrower than a hybrid functional's, and we haven't tested it against measurement.", "With spin–orbit coupling a gap in r²SCAN is usually too narrow, unless the bands are inverted, so it needn't be nearer the real one than the gap without."], "caution": "Some of these results are doubtful; see the notes after them.", "values": {"electron_mass_mₑ": "over 50", "electron_masses_by_direction_mₑ": {"along b": "over 50", "at 2° from [10−1]": "over 50", "at 3° from [101]": "over 50"}, "electron_density_of_states_mass_mₑ": 42, "effective_density_of_conduction_states_at_300_K_per_cm3": 6.8e+21, "conduction_bottom_at": "zone-boundary point k = (0, 1, 0.5)", "distance_to_the_next_conduction_band_eV": 1.09, "hole_mass_mₑ": 4.0, "hole_masses_by_direction_mₑ": {"at 12° from the normal to the ab plane": 2.9, "along b": 3.9, "at 12° from a": 7.2}, "hole_density_of_states_mass_mₑ": 8.2, "effective_density_of_valence_states_at_300_K_per_cm3": 5.9e+20, "valence_top_at": "zone-boundary point k = (0.5, 0.5, −0.5)", "distance_to_the_next_valence_band_eV": 0.0}, "structure": {"cell": {"a": 7.037, "b": 11.195, "c": 6.938, "beta": 110.07}, "sites": [["Cs", "4g", 0, 0.1824, 0], ["Rb", "4h", 0, 0.3449, 0.5], ["Pu", "2c", 0, 0, 0.5], ["O", "4i", 0.1648, 0, 0.318], ["O", "8j", 0.1728, 0.1256, 0.6697]], "relaxed_in": "r²SCAN", "starting_structure": "a calculated one from the Alexandria database"}, "ground_state": {"method": "r²SCAN", "program": "dft", "energy_above_hull_meV_per_atom": 106, "magnetic_order": "none"}, "notes_on_the_results": {"notes": ["The conduction band comes within 0.02 eV of its bottom at the zone-boundary point k = (0.5, 0.5, −0.5) too.", "Electrons, whose edge lies at the zone-boundary point k = (0, 1, 0.5): 3200 mₑ along b, 5900 at 2° from [10−1] and 11000 at 3° from [101], with a harmonic mean of 5200. Their band comes within 0.02 eV of that edge at the zone-boundary point k = (0.5, 0.5, −0.5), where the gap counts as direct. Their density-of-states mass, with all bands and valleys, is 42.0 mₑ. At the edge's own wavevector, the next band lies 1.14 eV higher. Among the states within 0.1 eV of the edge, that vertical distance falls to about 1.09 eV.", "With spin–orbit coupling the conduction bottom is at Γ, so the electrons' masses may differ from these.", "The gap of these bands, 0.76 eV, is well under HSE06's with spin–orbit coupling, 2.17, so their edges may be other states than the real ones, or have other shapes."], "on_the_method": {"known_error": "We have no test on bands as narrow as its electrons' and holes', whose masses depend strongly on the functional, and whose real carriers often hop as small polarons."}}, "run_times": {"this_property": ["r²SCAN single point with band energies, 5 runs (11 atoms, 100 k-points): from 9 s (bands at 67 k-points) to 27 s (bands at 320 k-points) on 16 vCPUs (Intel Xeon), summing to 1.7 min.", "BoltzTraP2, band interpolation and Boltzmann transport (11 atoms, 7 bands, 576 irreducible k-points): 7 s on 4 vCPUs (Intel Xeon).", "Together these used 27 vCPU-minutes."]}}